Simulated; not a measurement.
{"formula": "Li3BaFeN3", "space_group": "R-3", "property": "Bader charges", "method": {"name": "r²SCAN, with Bader's analysis of the density", "program": "our DFT code", "known_error": "In our tests on over 100 crystals, our DFT code's and VASP's mean charges of an element differed by 0.01 e in the median, and by about 0.3 e at most, in perchlorates, where our DFT code's match a calculation with all the electrons."}, "notes": ["A Bader charge is not an oxidation state: in a salt it's usually smaller, and in an alloy it also counts how the atoms share the space.", "Our own script averages the atoms' charges, and gives any maximum of the density on a bond between two like atoms of a non-metal or metalloid to those atoms.", "The remaining notes are on the crystal's structure and ground state.", "r²SCAN can choose the wrong magnetic order, or give one to a crystal that really has none."], "caution": "The crystal's structure or ground state is in some doubt; see the notes after the results.", "structure": {"cell": {"a": 5.891, "c": 20.662}, "sites": [["Li", "18f", 0.0389, 0.2948, 0.1994], ["Ba", "6c", 0, 0, 0.3436], ["Fe", "6c", 0, 0, 0.0878], ["N", "18f", 0.0057, 0.2933, 0.0962]], "relaxed_in": "r²SCAN", "starting_structure": "a calculated one, made by putting other elements into a structure from the Materials Project or the Crystallography Open Database and relaxing it with the learned potential PET-OMat"}, "values": {"mean_charges_e": {"Li": 0.86, "Ba": 1.41, "Fe": 0.97, "N": -1.66}, "mean_basin_volumes_Å3": {"Li": 3.2, "Ba": 24.2, "Fe": 13.4, "N": 18.8}}, "ground_state": {"method": "r²SCAN", "program": "our DFT code", "energy_above_hull_meV_per_atom": 17, "magnetic_order": "antiferromagnetic"}, "notes_on_the_results": {"notes": ["The remaining notes are on the crystal's structure and ground state.", "Without a U, the gap in r²SCAN of a compound with moments on an open d shell can be several times too narrow."]}, "run_times": {"this_property": ["Our DFT code, r²SCAN single point with Bader charges (32 atoms, 98 k-points, spin-polarised): 46 s on 16 vCPUs (Intel Xeon)."]}}